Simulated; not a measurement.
{"formula": "Rb2VTe3", "space_group": "P-1", "property": "effective masses", "method": {"name": "r²SCAN+rVV10 without spin–orbit coupling or phonons, as the bare bands' conductivity masses, averaged over each edge's carriers at 300 K", "program": "The DFT code and BoltzTraP2 26.3.1"}, "notes": ["A carrier's mass is the harmonic mean over directions.", "The distance to the next band is the least at one k-point, among the states within 0.1 eV of the edge.", "The moments are held in their order, which a real crystal may have lost at 300 K. Another order, even of nearly the same energy, can halve or double a heavy mass.", "Coordinates of k are in the reciprocal axes of the conventional cell.", "The remaining notes are on the crystal's structure and ground state.", "Without a U, the gap in r²SCAN+rVV10 of a compound with moments on an open d shell can be several times too narrow.", "r²SCAN+rVV10 can choose the wrong magnetic order, or give one to a crystal that really has none."], "caution": "Some of these results are doubtful; see the notes after them.", "structure": {"cell": {"a": 7.53, "b": 7.856, "c": 9.391, "alpha": 72.86, "beta": 70.05, "gamma": 68.83}, "sites": [["Rb", "2i", 0.0886, 0.1843, 0.1403], ["Rb", "2i", 0.368, 0.5352, 0.3135], ["V", "2i", 0.3724, 0.0499, 0.6728], ["Te", "2i", 0.146, 0.3626, 0.721], ["Te", "2i", 0.2789, 0.9257, 0.4891], ["Te", "2i", 0.3893, 0.8174, 0.9179]], "relaxed_in": "r²SCAN+rVV10", "starting_structure": "a calculated one from the Open Quantum Materials Database"}, "values": {"electron_mass_mₑ": 4.6, "electron_masses_by_direction_mₑ": {"at 14° from [1−1−1]": 2.9, "at 26° from b": 3.6, "at 13° from [1−11]": 30}, "electron_density_of_states_mass_mₑ": 5.1, "effective_density_of_conduction_states_at_300_K_per_cm3": 2.9e+20, "conduction_bottom_at": "zone-boundary point k = (0.5, 0, 0.5)", "distance_to_the_next_conduction_band_of_its_spin_eV": 0.23, "hole_mass_mₑ": 6.9, "hole_masses_by_direction_mₑ": {"at 3° from a": 3.5, "at 11° from [1−1−1]": 12, "at 22° from [01−1]": 18}, "hole_density_of_states_mass_mₑ": 5.8, "effective_density_of_valence_states_at_300_K_per_cm3": 3.5e+20, "valence_top_at": "zone-boundary point k = (0.5, 0.5, 0.5)", "distance_to_the_next_valence_band_of_its_spin_eV": 0.18}, "ground_state": {"method": "r²SCAN+rVV10", "program": "dft", "energy_above_hull_meV_per_atom": 27, "magnetic_order": "antiferromagnetic"}, "notes_on_the_results": {"notes": ["HSE06 puts the valence top near k = (0, 0.33, 0.33), so the holes' masses may differ from these.", "The gap of these bands, 0.73 eV, is well under HSE06's, 1.53, but HSE06 can overstate the gaps of such compounds, so either may be the nearer.", "The remaining notes are on the crystal's structure and ground state.", "The crystal's relaxation began in space group C2/m with 12 atoms in the primitive cell, and didn't keep that symmetry."], "on_the_method": {"known_error": "We have no test on magnets or on bands as narrow as its electrons' and holes', whose masses depend strongly on the functional, and whose real carriers often hop as small polarons."}}, "run_times": {"this_property": ["r²SCAN+rVV10 single point with band energies, 4 runs (12 atoms, 90 k-points, spin-polarised): from 1.8 min (bands at 295 k-points) to 4.0 min (bands at 320 k-points) on 16 vCPUs (Intel Xeon), summing to 10 min.", "BoltzTraP2, band interpolation and Boltzmann transport (12 atoms, 8 bands, 317 irreducible k-points): 4 s on 4 vCPUs (AMD EPYC).", "Together these used 2.8 vCPU-hours."]}}